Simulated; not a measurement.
{"formula": "InTa0.9Nb0.1O4", "space_group": "P2/c", "property": "random alloy", "of": {"alloy": "InTa1-xNbxO4", "x": 0.1}, "method": {"name": "r²SCAN on a special quasirandom cell of 120 atoms, at 0 K and without the entropy of mixing; the gap is HSE06's without spin–orbit coupling, self-consistent on one k-point, plus what a dense mesh adds in the end members, and with degenerate band edges averaged", "program": "The DFT code, and icet 4.0 for the arrangement"}, "notes": ["A point with no name holds a band edge of an end member, and in the alloy may lie on a valley's slope.", "In our tests two codes' mixing energies differed by up to 1.3 meV per atom, which here would be 0.09 eV in the interaction parameter.", "The cell holds only 2 Nb atoms, so it is a rough stand-in for a random alloy, above all for the bowing.", "The distances are means over each shared site's 6 nearest atoms.", "Coordinates of k are in the reciprocal axes of the conventional cell."], "structure": {"cell": {"a": 4.844, "b": 5.799, "c": 5.167, "beta": 91.29}, "sites": [["In", "2e", 0, 0.1775, 0.25], [{"Ta": 0.9, "Nb": 0.1}, "2f", 0.5, 0.6737, 0.25], ["O", "4g", 0.2404, 0.1201, 0.5993], ["O", "4g", 0.2856, 0.397, 0.0632]], "relaxed_in": "r²SCAN", "starting_structure": "one between the relaxed InTaO4 and InNbO4, both begun in the structure of InTaO4, which is a measured one from the Crystallography Open Database"}, "values": {"band_gap_eV": 5.21, "band_gap_with_spin_orbit_eV": 5.2, "gap_type": "indirect", "valence_top_at": "near k = (0.33, 0, −0.26)", "conduction_bottom_at": "near k = (0.13, 0, 0.45)", "least_direct_gap_eV": 5.47, "gaps_to_the_conduction_edge_at_other_points_eV": {"near k = (0.23, 0, −0.4)": 5.3, "zone-boundary point k = (0, 0.5, 0)": 5.4, "near k = (0.04, 0.5, −0.13)": 5.43, "near k = (0.27, 0.5, −0.36)": 5.44}, "bowing_at_this_x_eV": 0.73, "end_members_gaps_in_this_structure_eV": {"InTaO4": 5.32, "InNbO4": 4.81}, "mixing_energy_meV_per_atom": 0.0, "interaction_parameter_eV_per_shared_site": -0.002, "formation_energy_eV_per_atom": -2.62, "density_g_per_cm3": 8.03, "volume_Å3_per_atom": 12.09, "volume_above_vegards_law_percent": 0.0, "mean_nearest_neighbour_distances_Å": {"Ta–O": 2.0, "Nb–O": 2.01}}, "ground_state": {"method": "r²SCAN", "program": "dft", "energy_above_hull_meV_per_atom": 0}, "notes_on_the_results": {"notes": ["The structure is the supercell's average, in InTaO4's symmetry, and the atoms lie up to 0.02 Å from its sites. A learned potential took the relaxation's first steps, and DFT finished it.", "The formation energy is relative to tetragonal In, bcc Ta, bcc Nb and O₂ molecules."], "on_the_method": {"known_error": "In our tests on 35 oxides of early transition metals to which it gave over 4 eV, HSE06's gap was always wider than the measured one, mostly an edge of absorption, by 1.0 eV on average."}}, "run_times": {"this_property": ["r²SCAN single point, 3 runs (12 atoms): from 5 s (48 k-points) to 14 s (72 k-points, spin-polarised) on 4 vCPUs (Intel Xeon), summing to 30 s.", "r²SCAN relaxation (12 atoms, 72 k-points, 6 steps): 8 s on 4 vCPUs (Intel Xeon).", "r²SCAN single point with band energies (12 atoms, 72 k-points, bands at 149 k-points): 15 s on 16 vCPUs (Intel Xeon).", "r²SCAN single point with band energies, 2 runs (12 atoms, 72 k-points): 6 s (bands at 20 k-points) and 7 s (bands at 21 k-points) on 4 vCPUs (Intel Xeon).", "r²SCAN+SOC single point with band energies (12 atoms, 48 k-points, bands at 16 k-points): 6 s on 16 vCPUs (AMD EPYC).", "The learned potential PET-MAD, first guess at the structure, which DFT may not use (12 atoms): 9 s on 4 vCPUs (AMD EPYC).", "r²SCAN single point, 4 runs (12 atoms): from 8 s (80 k-points) to 19 s (72 k-points, spin-polarised) on 4 vCPUs, summing to 55 s.", "r²SCAN relaxation (12 atoms, 72 k-points, 6 steps): 27 s on 4 vCPUs (Intel Xeon).", "r²SCAN relaxation (120 atoms, 2×2×2 k-mesh, 4 steps): 2.1 min on 16 vCPUs (Intel Xeon).", "r²SCAN single point with band energies, 2 runs: 8 s (12 atoms, 72 k-points, bands at 149 k-points) and 54 s (120 atoms, 1 k-point, bands at 7 k-points) on 16 vCPUs (Intel Xeon).", "r²SCAN single point with band energies, 4 runs (12 atoms): from 9 s (72 k-points, bands at 20 k-points) to 13 s (72 k-points, bands at 60 k-points) on 4 vCPUs (Intel Xeon), summing to 40 s.", "The learned potential PET-MAD, relaxations of the shaken end members, with the choice of their supercell (120 atoms): 50 s on 4 vCPUs (AMD EPYC).", "HSE06 single point with band energies, 4 runs (12 atoms, bands at 7 k-points): from 12 s (36 k-points) to 24 s (10 k-points) on 16 vCPUs (Intel Xeon), summing to 73 s.", "icet and the learned potential PET-MAD, search for a special quasirandom structure, and its relaxation to start DFT from (120 atoms): 31 s on 4 vCPUs (AMD EPYC).", "r²SCAN+SOC single point with band energies, 2 runs (12 atoms, 10 k-points, bands at 7 k-points): 15 s each on 4 vCPUs (Intel Xeon).", "HSE06 single point with unfolded bands (120 atoms, 1 k-point, bands at 7 k-points): 28 min on 16 vCPUs (AMD EPYC).", "Together these used 9.1 vCPU-hours.", "Of these, the runs added for a random alloy's supercell (methods run: r²SCAN, a learned potential, HSE06, r²SCAN+SOC) used 9.1 vCPU-hours.", "A calculation may also rest on runs that weren't added for it.", "Its runs, timed or not, include those on its pure end members."]}}